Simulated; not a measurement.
{"formula": "SiAsSe3", "space_group": "R-3", "property": "electric field gradients and quadrupole couplings", "method": {"name": "r²SCAN+rVV10", "program": "dft", "known_error": "In our tests on 74 crystals, 83 quadrupole couplings of various elements lay typically 10% from the measured ones, and within 25% four times in five, though small ones can be far off."}, "notes": ["The gradients are for atoms at rest. Vzz is the tensor's principal value of largest size. A coupling is the size of eQVzz/h, for the isotope's tabulated quadrupole moment Q (Stone, IAEA, INDC(NDS)-0833, 2021).", "The remaining notes are on the crystal's structure and ground state.", "The gap in r²SCAN+rVV10 is typically 20 to 30% too narrow, by our tests."], "caution": "The crystal's structure or ground state is in some doubt; see the notes after the results.", "structure": {"cell": {"a": 6.425, "c": 21.658}, "sites": [["As", "6c", 0, 0, 0.1943], ["Si", "6c", 0, 0, 0.447], ["Se", "18f", -0.0115, 0.3287, 0.5893]], "relaxed_in": "r²SCAN+rVV10", "starting_structure": "a guess, made by putting other elements into a known structure and scaling its cell"}, "values": {"sites": {"As": {"Vzz_1e21_V_per_m2": -7.48, "asymmetry": 0.0, "Vzz_axis": "along c", "isotope": "75As", "quadrupole_coupling_size_MHz": 56.3, "highest_NQR_line_MHz": 28.1}, "Si": {"Vzz_1e21_V_per_m2": -3.25, "asymmetry": 0.0}, "Se": {"Vzz_1e21_V_per_m2": -31.7, "asymmetry": 0.66}}}, "ground_state": {"method": "r²SCAN+rVV10", "program": "dft", "energy_above_hull_meV_per_atom": 66, "magnetic_order": "none"}, "notes_on_the_results": {"notes": ["By Löwdin's projections, As's p orbital along the axis of Vzz holds 1.00 electrons, and the two across it 0.88 each on average. These counts move charge from anions to cations, so they compare only between sites with like neighbours, and to about 0.03 electron. In our tests an imbalance of under 0.2 electron followed the gradient poorly.", "The remaining notes are on the crystal's structure and ground state.", "The crystal's relaxation moved far from the starting structure."]}, "run_times": {"this_property": ["r²SCAN+rVV10 single point with electric field gradients (10 atoms, 196 k-points): 21 s on 4 vCPUs (AMD EPYC).", "r²SCAN+rVV10 single point (10 atoms, 196 k-points): 25 s on 4 vCPUs (AMD EPYC).", "Together these used 3.1 vCPU-minutes."]}}